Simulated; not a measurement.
{"formula": "V2FeIr9", "space_group": "P4/mmm", "property": "magnetocrystalline anisotropy and orbital moments", "method": {"name": "r²SCAN with spin–orbit coupling, in the projected form, by second variation, summed by tetrahedra", "program": "dft", "known_error": "On 20 ferromagnetic metals in our tests, given their measured structures and orders, it had the measured easy direction for 16 and the anisotropy constant within a factor of two for 10, but another order can reverse its sign. r²SCAN has no unique form for spins that can tilt. On 60 random magnets with small cells, in the DFT code but with smearing, older PAW data and coarser k-meshes, the spin–orbit part in its multicollinear form, which we trust less, differed from the projected form's by a median of 21%, and had the other sign for 6. In the projected form, second variation came within 10% of self-consistent runs for 56 of the 58 of those that had both."}, "notes": ["In the calculated order, spins are opposed in half of the Fe–Fe pairs at 3.81 Å and in all at 5.38 Å. The real crystal's pattern can be another.", "With so heavy an element, second variation can be a third off a self-consistent result.", "The anisotropy is for 0 K, and includes the dipolar energy. We haven't tested the orbital moments against measurements.", "An element's sites are numbered as they come in the structure.", "The remaining notes are on the crystal's structure and ground state.", "r²SCAN puts the magnetic metals Cr, Fe and Co too low in energy beside many of their compounds, so one that has been made can seem unstable, most of all where that element is among its competing phases.", "r²SCAN can give a metal moments that are too large, or that the real one lacks, and can choose the wrong order."], "structure": {"cell": {"a": 3.807, "c": 11.447}, "sites": [["V", "2g", 0, 0, 0.3298], ["Fe", "1a", 0, 0, 0], ["Ir", "1c", 0.5, 0.5, 0], ["Ir", "2e", 0, 0.5, 0.5], ["Ir", "2h", 0.5, 0.5, 0.3346], ["Ir", "4i", 0, 0.5, 0.1702]], "relaxed_in": "r²SCAN", "starting_structure": "a calculated one from the Alexandria database"}, "values": {"anisotropy_constant_MJ_per_m3": 1.27, "anisotropy_energy_meV_per_magnetic_atom": 1.3, "easy_axis": "a", "hard_axis": "b", "direction_is_clear_of_the_k_point_error": true, "orbital_moments_μB": {"spins along a": {"V": 0.015, "Fe": 0.085, "Ir4": -0.013}, "spins along c": {"V": -0.009, "Fe": 0.089, "Ir4": -0.002}}}, "ground_state": {"method": "r²SCAN", "program": "dft", "energy_above_hull_meV_per_atom": 8, "magnetic_order": "antiferromagnetic"}, "notes_on_the_results": {"notes": ["Spin–orbit coupling is added to the collinear state by second variation. In r²SCAN the spin moments within atomic spheres are V ±0.12; Fe ±3.35; Ir4 ±0.05 and 0.00 μB.", "The easiest direction is a. Spins along c cost 1.31 meV per magnetic atom more, and along b, the hardest, 1.95. The barrier between the first two is K = 1.27 MJ/m³, to within about 0.06 from the k-points and how they are summed. The order has less symmetry than the crystal, and this is for the domain whose spins are reversed by the shortest step along b and kept by that along a.", "In meV per magnetic atom, the energy along c less that along a is made of +1.29 from spin–orbit coupling in second variation with smearing, +0.00 from removing the smearing and +0.02 from the dipolar fields between the atoms (without a sample's shape). Half the change in each element's spin–orbit energy is V +0.09, Fe −0.19, Ir +1.37. That splits what two elements cause together equally between them, and would add up to the first part if second order were exact.", "Orbital moments are means over a site's atoms, projected on orthogonalised (Löwdin) atomic orbitals, in second variation, and positive where parallel to the atom's spin.", "The dipolar part is summed over the spin density of the run without spin–orbit coupling. It leaves out each atom's field on itself, taking an atom to be all the points that lie nearest to it.", "In its projected form, r²SCAN sees the spin density only along the direction that is being tested, so a tilt of the spins away from that direction has no exchange field.", "The finest k-mesh has 4,050 points. The directions' energies are summed on it by tetrahedra, which have no smearing but converge more slowly with the k-mesh. The density, the spin and orbital moments and the elements' shares have a Gaussian smearing of 0.1 eV. The PAW data and the cutoff, of 627 eV, are the defaults of the DFT code."]}, "run_times": {"this_property": ["r²SCAN single point (24 atoms, 150 k-points, spin-polarised): 53 s on 16 vCPUs (Intel Xeon).", "NumPy and SciPy, dipolar sum over the spin density: 16 s on 16 vCPUs (Intel Xeon).", "r²SCAN single point with force-theorem magnetic anisotropy, continued from the converged state, 2 runs (24 atoms, 150 k-points, spin-polarised): 11 min (1,200-point k-mesh for the non-self-consistent bands) and 35 min (4,050-point k-mesh for the non-self-consistent bands) on 16 vCPUs (Intel Xeon).", "Together these used 13 vCPU-hours."]}}